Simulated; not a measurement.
{"formula": "Ti4MnPd15", "space_group": "P4/mmm", "property": "orbital make-up of the electronic states", "method": {"name": "r²SCAN, with Löwdin's projections of the states", "program": "our DFT code", "known_error": "In our tests on 61 crystals, our DFT code and VASP agreed within 0.05 eV on a centre and 1 point on a share nine times in ten, but another choice of orbitals often changes a share by 10 to 60% of itself, and typically moves a centre by 0.1 eV, or by 0.3 for an early metal's d and 0.7 for a metal's p."}, "notes": ["Our DFT code projects the states on free atoms' orbitals, made orthogonal by Löwdin's method, and our own script averages over energy, so counts and shares are approximate.", "A shell's centre is the mean energy of the middle 80% of its filled states, over all its element's atoms, and its marks are the means around their 10% and 90% points. Its count includes its share of the bonds, so a formally empty shell has one too.", "Energies are from the Fermi level, and states are counted down to −12 eV, or −17 for Ti 3d. A shell may have gaps between its marks, so its centre is a mean and needn't be a level. Weight in a distant band can pull a mark far out, and the centre too.", "Densities of states are of both spins, and are converged to about 5%, except beside narrow peaks and in dips. Those at the Fermi level are averaged over about 0.1 eV, so beside a steep edge they take in its tail.", "The rest of the states lies in shells that aren't named, such as most elements' outer s, or in no orbital, as between the atoms. Most metals' empty p shells aren't projected on, so their neighbours' counts and shares take in part of that weight.", "The remaining notes are on the crystal's structure and ground state.", "r²SCAN can give a metal moments that are too large, or that the real one lacks, and can choose the wrong order."], "caution": "The crystal's structure or ground state is in some doubt; see the notes after the results.", "structure": {"cell": {"a": 3.895, "c": 19.51}, "sites": [["Ti", "2g", 0, 0, 0.196], ["Ti", "2g", 0, 0, 0.3992], ["Mn", "1a", 0, 0, 0], ["Pd", "1c", 0.5, 0.5, 0], ["Pd", "2e", 0, 0.5, 0.5], ["Pd", "2h", 0.5, 0.5, 0.2025], ["Pd", "2h", 0.5, 0.5, 0.4008], ["Pd", "4i", 0, 0.5, 0.1033], ["Pd", "4i", 0, 0.5, 0.3018]], "relaxed_in": "r²SCAN", "starting_structure": "a calculated one from the Alexandria database"}, "values": {"filled_shells": {"Ti 3d": {"electrons_per_atom": 2.6, "centre_eV": -2.64, "lower_mark_eV": -5.0, "upper_mark_eV": -0.5}, "Mn 3d": {"electrons_per_atom": 5.4, "centre_eV": -3.01, "lower_mark_eV": -4.7, "upper_mark_eV": -1.3}, "Pd 4d": {"electrons_per_atom": 9.3, "centre_eV": -3.14, "lower_mark_eV": -5.0, "upper_mark_eV": -1.1}}, "states_at_the_fermi_level_per_eV_per_atom": 0.22, "mean_states_per_eV_per_atom_in_ranges_from_the_fermi_level": {"−1.5 to 0 eV": 0.91, "−0.3 to 0 eV": 0.44, "0 to 0.3 eV": 0.16, "0 to 1.5 eV": 0.98}, "shares_at_the_fermi_level_percent": {"Pd 4d": 42, "Ti 3d": 29, "Mn 3d": 3, "the rest": 27}, "states_at_the_fermi_level_per_eV_per_atom_of_its_element": {"Ti 3d": 0.32, "Mn 3d": 0.14, "Pd 4d": 0.12}}, "ground_state": {"method": "r²SCAN", "program": "our DFT code", "energy_above_hull_meV_per_atom": 0, "magnetic_order": "ferromagnetic", "kind_of_order_is_decided_in_this_method": false}, "notes_on_the_results": {"notes": ["Within 1.5 eV of the Fermi level the density of states, per eV and atom and averaged over about 0.1 eV, is highest (1.88) at +0.90 eV. Within 1.5 eV of the Fermi level it is lowest (0.13) at +0.40 eV.", "The remaining notes are on the crystal's structure and ground state.", "The magnetic order is undecided, since the lowest states are too close to rank with confidence."]}, "run_times": {"this_property": ["Our DFT code, r²SCAN single point with density of states (20 atoms, 243 k-points, 1,156-point k-mesh for the density of states, spin-polarised): 3.8 min on 16 vCPUs (Intel Xeon)."]}}